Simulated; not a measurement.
{"formula": "Na3FeH7", "space_group": "P4_2/mnm", "property": "relaxed structure and formation energy", "method": {"name": "r²SCAN", "program": "dft", "known_error": "On compounds other than oxides and halides in our tests, it missed measured formation enthalpies by 0.06 eV per atom and volumes by 1.6% on average. Its competing phases and elements may have used any of our builds. Put on one zero, their energies agreed within 0.13 meV per atom in nine of ten, but about one magnetic run in fifty ended in another state."}, "notes": ["A learned potential took the relaxation's first steps, and DFT finished it. No distortion of lower symmetry was looked for, except any that an order of spins or orbitals brings, so the crystal may be unstable against one.", "The hull is built from a list of measured and predicted phases of these elements, in the same method. Most of those were relaxed by a learned potential and then loosely by DFT, which in a few left the potential's cell as it was.", "In our tests the cohesive energies of 22 transition metals missed by 0.4 eV per atom on average, and a compound carries its elements' errors in proportion.", "The formation energy leaves out zero-point energy, which matters with so much hydrogen.", "A label such as Na1 counts that element's sites, in the structure's order.", "The formation energy is relative to bcc Na, ferromagnetic bcc Fe and H₂ molecules.", "The gap in r²SCAN is typically 20 to 30% too narrow, by our tests."], "values": {"formation_energy_eV_per_atom": -0.223, "energy_above_hull_meV_per_atom": 0, "cohesive_energy_eV_per_atom": 2.43, "band_gap_eV": 2.09, "gap_is_direct": false, "least_direct_gap_eV": 2.1, "density_g_per_cm3": 2.04, "volume_Å3_per_atom": 9.78, "magnetic_order": "none", "dimensions_of_bonding": 3, "is_polar": false, "nearest_neighbours_Å": {"Fe–H": 1.51, "Na–H": 2.18}, "neighbours": {"Na1": "10 H at 2.18 to 2.67 Å", "Na2": "9 H at 2.27 to 2.85 Å", "Fe": "7 H at 1.51 to 1.62 Å [FeH₇ pentagonal bipyramid]", "H1": "1 Fe at 1.53 Å and 4 Na (2 at 2.27 and 2 at 2.67 Å)", "H2": "1 Fe at 1.62 Å and 5 Na (1 at 2.30, 3 at 2.56 and 1 at 2.85 Å)", "H3": "1 Fe at 1.51 Å and 3 Na (1 at 2.18 and 2 at 2.28 Å)", "H4": "1 Fe at 1.54 Å and 4 Na (2 at 2.29 and 2 at 2.45 Å)"}, "shortest_distances_of_other_pairs_Å": {"Na–Na": 3.01, "Na–Fe": 3.03}, "lowest_mixture_of_other_formulas": [{"formula": "Na4FeH6", "space_group": "R-3c", "share_of_atoms": 0.75, "formation_energy_eV_per_atom": -0.232, "structure_is_by_analogy": true}, {"formula": "H2", "share_of_atoms": 0.227}, {"formula": "Fe", "share_of_atoms": 0.023}], "energy_above_that_mixture_meV_per_atom": -48}, "structure": {"cell": {"a": 9.223, "c": 5.059}, "sites": [["Na", "4f", 0.1155, 0.1155, 0], ["Na", "8i", 0.2001, 0.4664, 0], ["Fe", "4g", 0.2013, 0.7987, 0], ["H", "4g", 0.3182, 0.6818, 0], ["H", "8i", 0.0722, 0.6803, 0], ["H", "8j", 0.259, 0.259, 0.2206], ["H", "8j", 0.3907, 0.3907, 0.3087]], "relaxed_in": "r²SCAN", "before_relaxation": {"source": "a calculated one from the Open Quantum Materials Database", "space_group": "P4_2/mnm", "cell": {"a": 9.088, "c": 4.976}, "sites": [["Na", "4f", 0.1155, 0.1155, 0], ["Na", "8i", 0.1969, 0.4673, 0], ["Fe", "4g", 0.2013, 0.7987, 0], ["H", "4g", 0.3211, 0.6789, 0], ["H", "8i", 0.069, 0.6799, 0], ["H", "8j", 0.2588, 0.2588, 0.2137], ["H", "8j", 0.3922, 0.3922, 0.3028]]}}, "notes_on_the_results": {"notes": ["Through its 10 H, Na1 shares faces with 7 Na and 2 Fe, edges with 2 Fe, and corners with 8 Na. Through its 9 H, Na2 shares faces with 4 Na and 2 Fe, edges with 5 Na and 1 Fe, and corners with 6 Na and 1 Fe. Through its 7 H, Fe shares faces with 6 Na, edges with 4 Na, and corners with 2 Na.", "Learned potentials relaxed some other structures of this formula and put them higher, and DFT didn't calculate them, so one may still be lower. The nearest is in space group Fmm2, and is estimated to lie about 25 meV per atom higher.", "The relaxed crystal is itself among the listed phases, one from OQMD.", "No moments survive from a start with parallel spins.", "The band gap is indirect, from A to a point near k = (0, 0, 0.32). The least direct gap lies at a point near k = (0, 0, 0.31). Here k is in the reciprocal axes of the conventional cell."]}, "run_times": {"relaxation_and_ground_state": ["The learned potential PET-OMat, first guess at the structure, which DFT may not use (44 atoms): 15 s on 4 vCPUs (Intel Xeon).", "r²SCAN single point (44 atoms, 24 k-points, spin-polarised): 25 s on 4 vCPUs (Intel Xeon).", "r²SCAN single point (44 atoms, 80 k-points): 5 s on 16 vCPUs (AMD EPYC).", "r²SCAN relaxation (44 atoms, 24 k-points, 6 steps): 8 s on 16 vCPUs (AMD EPYC).", "r²SCAN single point with band energies, 3 runs (44 atoms, 24 k-points): from 7 s (bands at 13 k-points) to 11 s (bands at 26 k-points) on 16 vCPUs (Intel Xeon), summing to 25 s.", "Together these used 13 vCPU-minutes."]}}